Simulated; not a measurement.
{"material": "amorphous SiO₂/largely crystalline HfO₂ with an oxide layer of 75% Ge and 25% Pm", "family": "dipole layers between amorphous silica and largely crystalline hafnia", "design": {"dopant": "Ge", "codopant": "Pm", "share": 25}, "added_cations_1e14_per_cm2": {"Ge": 5.44, "Pm": 1.81}, "method": "Learned potentials made this structure. NEP89 quenched the two films, and PET-MAD relaxed them, and then, with every mass set to 25 u, melted the middle of the stack at 5000 K, held it at 3200 K for 4.5 ps, cooled it to 1400 K in 9 ps and then to 100 K, and relaxed it. r²SCAN in our DFT code at 500 eV (PAW, Γ point, dipole correction) then relaxed it for up to 12 steps, towards 0.12 eV/Å. Atoms tagged 0 stayed where the potentials put them, and those tagged 2 moved as one body. The undoped stacks' and crystalline oxides' values were calculated beforehand in our DFT code, with the same PAW files. A threshold shift is the vacuum step of a blank, which is the same stack with a layer of HfO₂, less this stack's. The learned potential is poor for open 4f shells, so it melted La in place of Pm, and only the DFT relaxation tells the two apart. There Pm is trivalent, with its 4f electrons held in the core, so their levels are left out of the gap.", "check_against_measurements": "This method missed its check: for six elements, differences between mean shifts were 0.32 V off, where 0.25 was allowed and predicting no change gives 0.44. That supports a large change's direction, and not its size. The other quantities are unchecked. No measured shift was compared for Ge. No measured shift was compared for Pm.", "limits": "There is no silicon channel, gate metal or fixed charge, and the layer was put at the interface by hand. The potentials have no explicit long-range electrostatics. PET-MAD's energies favour large dipoles more than r²SCAN's do, so it probably exaggerates differences between layers. The slab's free faces can set its gap. The melt's height is fixed by an assumed volume for each oxide, which the added thickness mostly repeats.", "note": "This is one small glass. Its step scatters from glass to glass by 0.6 to 1.2 V, depending on the layer, so only the mean of many is a prediction. A state's shares are as our DFT code divides it among the atoms, and another division would give other shares.", "caution": "Some of these results are doubtful; see the notes after them.", "zero_of_the_shifts": "The blank only adds HfO₂ to HfO₂, which should shift nothing, yet its vacuum step lies 0.26 ± 0.05 V from that of the stack with no layer, for an unknown cause. So the zero of these shifts is unsure by about that much, and those from the blank were mostly more negative than the measured ones. This layer's mean shift is negative from the blank and positive from the stack with no layer, so the calculation doesn't show which way it moves a threshold.", "threshold_shift_of_all_cells_V": {"mean": -0.128, "standard_error": 0.075, "cells": 126, "mean_from_the_stack_with_no_layer": 0.147}, "r2SCAN": {"vacuum_step_hafnia_less_silica_eV": -0.273, "slab_gap_eV": 3.728, "highest_filled_state_shares": {"O": 0.95, "Si": 0.0, "Hf": 0.05, "Ge": 0.0, "Pm": 0.0}, "lowest_empty_state_shares": {"O": 0.63, "Si": 0.04, "Hf": 0.07, "Ge": 0.24, "Pm": 0.01}, "threshold_shift_V": -0.83, "largest_force_left_eV_per_angstrom": 0.046, "dopants": {"Ge": {"effective_coordination_number": 3.98, "oxygen_bond_angstrom": 1.751, "share_of_its_oxygens_on_Si": 0.26, "share_of_its_oxygens_on_Hf": 0.47}, "Pm": {"effective_coordination_number": 5.93, "oxygen_bond_angstrom": 2.344, "share_of_its_oxygens_on_Si": 0.0, "share_of_its_oxygens_on_Hf": 0.91}}, "Si_O_Si_bridges": 45, "oxygens_on_one_Si": 6, "O_O_bonds": 0}, "structure_from_the_learned_potentials": {"cell_angstrom": [10.5, 10.5, 29.0], "elements": "O Si O Si O O Si Si O Si O Si O O O O Si O O O O Si Si O O O Si O O O O O Si O O O O Si O O O O Si O O Si Si Si O O O Si O O Si O O O O O O Si Si O O O O O Si Si Si Si O O O O O Hf O Hf O Hf O O O O Hf O O O Hf O O O Hf Hf O O O O O Hf O O O Hf O O O O O Hf Hf Hf Hf Hf Hf O O Hf O O O O Hf Hf O Hf O O Hf O Hf O O O O Hf Hf Hf O O O O O O Ge O Ge O O O O Ge Pm O Pm O O O O O Ge O Ge O Ge", "tags": "11000111100000111010100001100110101010001001010000001100100111111111110012121112111122121221121111122122122212211212212221221212222211112212121111111111111111111111111", "positions_angstrom": [[2.589, 0.156, 12.857], [6.678, 2.251, 11.105], [5.775, 4.204, 5.461], [0.482, 7.724, 6.104], [7.397, 4.171, 7.471], [2.78, 3.655, 9.862], [5.608, 9.992, 11.046], [1.332, 8.026, 12.236], [3.772, 4.852, 11.994], [7.151, 4.893, 6.024], [1.87, 5.605, 8.34], [2.647, 4.184, 8.35], [4.549, 8.046, 6.362], [10.038, 4.964, 7.336], [6.816, 2.47, 9.52], [7.611, 5.112, 9.822], [6.598, 6.369, 9.608], [0.224, 9.252, 5.56], [7.615, 7.63, 9.592], [6.677, 8.81, 7.475], [5.588, 1.082, 11.473], [1.114, 0.074, 6.013], [10.056, 5.0, 5.705], [2.691, 8.866, 8.265], [0.391, 0.531, 7.381], [1.197, 4.336, 11.891], [2.652, 3.874, 11.443], [0.072, 7.45, 7.68], [1.223, 1.496, 5.231], [10.119, 5.888, 9.799], [0.405, 1.593, 11.858], [8.544, 4.627, 5.2], [2.733, 9.422, 9.814], [0.797, 4.043, 5.224], [2.884, 2.385, 12.095], [3.434, 2.932, 5.516], [6.81, 9.999, 9.938], [5.918, 7.465, 6.993], [4.088, 4.281, 7.615], [10.306, 6.548, 5.222], [5.728, 5.529, 13.51], [8.363, 1.619, 7.566], [0.286, 5.98, 8.36], [9.631, 3.357, 10.107], [2.669, 10.062, 6.066], [9.067, 4.835, 10.425], [9.507, 0.617, 8.188], [7.537, 9.067, 8.821], [5.611, 6.534, 8.286], [2.092, 7.518, 6.052], [8.942, 9.605, 8.293], [4.738, 3.371, 6.418], [8.172, 1.864, 11.674], [9.787, 0.892, 9.734], [7.131, 2.637, 7.956], [1.788, 3.089, 7.478], [9.126, 4.929, 12.057], [5.706, 2.26, 7.189], [6.842, 6.506, 6.056], [6.107, 3.62, 11.744], [4.285, 9.424, 10.296], [9.618, 1.942, 10.911], [5.381, 5.046, 12.008], [5.664, 6.212, 10.922], [5.92, 5.236, 16.2], [1.725, 8.52, 10.745], [5.818, 9.086, 12.38], [2.208, 0.45, 10.184], [1.941, 1.042, 11.683], [0.11, 5.268, 12.635], [1.808, 2.898, 5.84], [3.081, 8.616, 6.7], [0.341, 8.249, 17.981], [2.077, 9.136, 23.796], [1.932, 2.888, 19.604], [5.578, 9.134, 23.792], [7.099, 8.237, 17.645], [0.39, 7.063, 19.627], [9.031, 8.094, 19.763], [3.828, 2.737, 23.358], [0.428, 1.03, 17.709], [3.825, 1.743, 19.59], [4.084, 0.438, 18.097], [0.317, 5.446, 18.366], [3.83, 4.206, 21.967], [7.33, 4.205, 21.976], [5.533, 4.36, 18.411], [2.086, 6.693, 23.74], [1.26, 3.771, 16.625], [0.327, 4.209, 21.979], [7.327, 2.732, 23.362], [9.32, 2.865, 19.517], [5.587, 0.365, 20.168], [9.077, 6.692, 23.747], [3.866, 7.031, 19.651], [0.384, 1.557, 19.729], [10.063, 2.432, 15.15], [8.991, 4.894, 16.334], [2.159, 8.085, 19.748], [2.081, 3.885, 23.788], [7.332, 1.48, 21.776], [5.596, 9.634, 18.527], [3.836, 6.734, 21.782], [0.32, 1.483, 21.781], [2.282, 1.092, 15.536], [5.58, 5.324, 22.264], [0.325, 9.455, 21.982], [7.33, 6.733, 21.785], [7.381, 5.845, 18.114], [3.826, 9.454, 21.975], [9.076, 3.884, 23.796], [8.951, 4.515, 18.441], [2.2, 4.448, 18.358], [3.829, 7.986, 23.368], [3.665, 1.399, 14.133], [0.327, 7.988, 23.375], [9.078, 5.324, 22.272], [3.891, 3.194, 18.048], [5.579, 1.44, 23.728], [7.328, 7.985, 23.372], [3.826, 1.48, 21.776], [9.134, 0.393, 20.054], [7.33, 9.452, 21.978], [5.579, 6.69, 23.741], [7.47, 6.818, 16.206], [0.326, 2.736, 23.366], [5.558, 2.867, 19.885], [5.579, 0.068, 22.259], [0.33, 6.735, 21.79], [9.076, 9.136, 23.8], [2.076, 0.072, 22.265], [5.575, 3.882, 23.788], [7.349, 7.07, 19.751], [1.559, 7.903, 15.549], [7.276, 3.286, 18.15], [2.156, 5.589, 20.133], [2.076, 1.444, 23.732], [9.076, 0.072, 22.266], [7.336, 1.783, 19.604], [2.081, 5.325, 22.266], [3.812, 5.676, 18.141], [9.074, 1.442, 23.739], [6.67, 8.064, 14.872], [5.605, 5.582, 20.069], [5.671, 8.196, 19.993], [10.316, 10.183, 15.65], [0.052, 8.597, 14.906], [4.369, 3.205, 14.572], [0.604, 1.289, 15.963], [4.079, 8.635, 14.988], [3.324, 5.74, 15.083], [7.137, 0.466, 18.11], [8.924, 5.567, 20.164], [2.965, 7.367, 14.629], [9.06, 9.618, 17.89], [9.225, 7.697, 15.57], [2.271, 9.443, 17.744], [4.161, 8.285, 17.986], [0.417, 8.988, 13.221], [2.712, 7.53, 12.918], [0.356, 6.764, 12.165], [5.281, 0.347, 14.454], [10.395, 4.137, 15.613], [2.068, 0.373, 20.061], [5.546, 9.136, 14.126], [0.251, 5.119, 14.218], [4.837, 4.849, 14.886]]}, "structure_after_r2SCAN": {"cell_angstrom": [10.5, 10.5, 29.0], "elements": "O Si O Si O O Si Si O Si O Si O O O O Si O O O O Si Si O O O Si O O O O O Si O O O O Si O O O O Si O O Si Si Si O O O Si O O Si O O O O O O Si Si O O O O O Si Si Si Si O O O O O Hf O Hf O Hf O O O O Hf O O O Hf O O O Hf Hf O O O O O Hf O O O Hf O O O O O Hf Hf Hf Hf Hf Hf O O Hf O O O O Hf Hf O Hf O O Hf O Hf O O O O Hf Hf Hf O O O O O O Ge O Ge O O O O Ge Pm O Pm O O O O O Ge O Ge O Ge", "tags": "11000111100000111010100001100110101010001001010000001100100111111111110012121112111122121221121111122122122212211212212221221212222211112212121111111111111111111111111", "positions_angstrom": [[2.758, 0.309, 12.824], [6.713, 2.33, 11.11], [5.775, 4.204, 5.461], [0.482, 7.724, 6.104], [7.397, 4.171, 7.471], [2.824, 3.694, 9.862], [5.633, 10.095, 10.974], [1.345, 8.174, 12.229], [3.832, 4.945, 11.995], [7.151, 4.893, 6.024], [1.87, 5.605, 8.34], [2.647, 4.184, 8.35], [4.549, 8.046, 6.362], [10.038, 4.964, 7.336], [6.842, 2.531, 9.52], [7.638, 5.133, 9.824], [6.616, 6.38, 9.601], [0.224, 9.252, 5.56], [7.619, 7.647, 9.591], [6.677, 8.81, 7.475], [5.588, 1.181, 11.408], [1.114, 0.074, 6.013], [10.056, 5.0, 5.705], [2.691, 8.866, 8.265], [0.391, 0.531, 7.381], [1.244, 4.602, 11.774], [2.68, 4.025, 11.428], [0.072, 7.45, 7.68], [1.223, 1.496, 5.231], [10.118, 5.92, 9.789], [0.461, 1.65, 11.833], [8.544, 4.627, 5.2], [2.765, 9.524, 9.788], [0.797, 4.043, 5.224], [2.869, 2.556, 12.124], [3.434, 2.932, 5.516], [6.839, 10.071, 9.879], [5.918, 7.465, 6.993], [4.088, 4.281, 7.615], [10.306, 6.548, 5.222], [5.825, 5.696, 13.476], [8.363, 1.619, 7.566], [0.286, 5.98, 8.36], [9.65, 3.397, 10.135], [2.669, 10.062, 6.066], [9.088, 4.875, 10.454], [9.507, 0.617, 8.188], [7.537, 9.067, 8.821], [5.611, 6.534, 8.286], [2.092, 7.518, 6.052], [8.942, 9.605, 8.293], [4.738, 3.371, 6.418], [8.197, 1.9, 11.673], [9.795, 0.923, 9.726], [7.131, 2.637, 7.956], [1.788, 3.089, 7.478], [9.186, 5.031, 12.075], [5.706, 2.26, 7.189], [6.842, 6.506, 6.056], [6.165, 3.7, 11.764], [4.329, 9.516, 10.211], [9.65, 1.971, 10.914], [5.435, 5.132, 12.026], [5.688, 6.264, 10.903], [6.167, 5.549, 16.156], [1.779, 8.66, 10.747], [5.891, 9.204, 12.291], [2.283, 0.571, 10.162], [2.021, 1.154, 11.677], [0.167, 5.513, 12.57], [1.808, 2.898, 5.84], [3.081, 8.616, 6.7], [0.674, 8.838, 17.912], [2.424, 9.734, 23.69], [2.252, 3.448, 19.474], [5.924, 9.732, 23.686], [7.421, 8.79, 17.547], [0.711, 7.621, 19.518], [9.34, 8.665, 19.671], [4.175, 3.334, 23.252], [0.683, 1.405, 17.647], [4.161, 2.328, 19.476], [4.415, 1.027, 17.987], [0.648, 6.027, 18.224], [4.177, 4.804, 21.861], [7.677, 4.803, 21.87], [5.866, 4.907, 18.334], [2.433, 7.291, 23.635], [1.522, 4.173, 16.602], [0.674, 4.807, 21.874], [7.674, 3.33, 23.257], [9.694, 3.43, 19.411], [5.933, 0.945, 20.051], [9.424, 7.29, 23.642], [4.202, 7.605, 19.547], [0.712, 2.124, 19.633], [10.369, 2.799, 15.058], [9.27, 5.255, 16.261], [2.486, 8.655, 19.702], [2.428, 4.483, 23.682], [7.679, 2.078, 21.671], [5.917, 10.209, 18.405], [4.183, 7.332, 21.676], [0.667, 2.081, 21.676], [2.483, 1.307, 15.498], [5.927, 5.921, 22.158], [0.672, 10.052, 21.876], [7.678, 7.33, 21.68], [7.68, 6.366, 18.029], [4.173, 10.052, 21.87], [9.423, 4.481, 23.69], [9.294, 5.065, 18.361], [2.523, 5.018, 18.244], [4.176, 8.583, 23.263], [3.817, 1.643, 14.069], [0.674, 8.586, 23.27], [9.425, 5.922, 22.166], [4.22, 3.763, 17.937], [5.926, 2.038, 23.622], [7.675, 8.582, 23.266], [4.174, 2.077, 21.67], [9.465, 0.952, 19.945], [7.677, 10.05, 21.872], [5.926, 7.288, 23.636], [7.697, 7.284, 16.159], [0.673, 3.334, 23.26], [5.879, 3.432, 19.796], [5.926, 0.666, 22.153], [0.677, 7.333, 21.684], [9.423, 9.733, 23.694], [2.423, 0.669, 22.159], [5.922, 4.48, 23.683], [7.655, 7.637, 19.652], [1.744, 8.2, 15.572], [7.62, 3.834, 18.112], [2.477, 6.159, 20.014], [2.423, 2.042, 23.627], [9.423, 0.67, 22.16], [7.665, 2.323, 19.503], [2.428, 5.923, 22.16], [4.149, 6.241, 18.055], [9.421, 2.039, 23.633], [6.805, 8.372, 14.791], [5.948, 6.173, 19.978], [6.002, 8.786, 19.887], [10.436, 10.552, 15.583], [0.272, 8.938, 14.943], [4.516, 3.441, 14.573], [0.806, 1.596, 15.892], [4.165, 8.88, 14.774], [3.514, 5.993, 15.159], [7.484, 1.016, 18.005], [9.282, 6.157, 20.053], [3.065, 7.569, 14.603], [9.356, 10.136, 17.918], [9.426, 8.042, 15.54], [2.571, 10.056, 17.89], [4.454, 8.875, 17.898], [0.56, 9.215, 13.223], [2.658, 7.515, 12.908], [0.242, 7.023, 12.063], [5.445, 0.596, 14.342], [10.674, 4.497, 15.568], [2.414, 0.933, 19.934], [5.654, 9.384, 14.025], [0.488, 5.436, 14.13], [5.015, 5.08, 14.928]]}, "notes_on_the_results": {"known_limit": "Where our DFT code holds a lanthanide's 4f shell in the core, it uses pslibrary's PAW files with an added f projector. That projector was set by agreement with VASP, so a repeat in VASP isn't wholly independent. "}, "run_times": ["melt and quench of 2 cells with the learned potential PET-MAD, 64 runs (167 atoms): 2,065 to 4,726 s each on 4 vCPUs (AMD EPYC, Intel Xeon).", "r²SCAN relaxation in our DFT code, 127 runs (167 atoms): 105 to 1,175 s each on 16 vCPUs (AMD EPYC, Intel Xeon).", "HSE06 single point in our DFT code, 4 runs (167 atoms): 451 to 855 s each on 16 vCPUs (AMD EPYC)."]}